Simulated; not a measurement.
{"material": "amorphous SiO₂/largely crystalline HfO₂ with an oxide layer of 50% Tb and 50% Ti", "family": "dipole layers between amorphous silica and largely crystalline hafnia", "design": {"dopant": "Tb", "codopant": "Ti", "share": 50}, "added_cations_1e14_per_cm2": {"Tb": 3.63, "Ti": 3.63}, "method": "Learned potentials made this structure. NEP89 quenched the two films, and PET-MAD relaxed them, and then, with every mass set to 25 u, melted the middle of the stack at 5000 K, held it at 3200 K for 4.5 ps, cooled it to 1400 K in 9 ps and then to 100 K, and relaxed it. r²SCAN in our DFT code at 500 eV (PAW, Γ point, dipole correction) then relaxed it for up to 12 steps, towards 0.12 eV/Å. Atoms tagged 0 stayed where the potentials put them, and those tagged 2 moved as one body. The undoped stacks' and crystalline oxides' values were calculated beforehand in our DFT code, with the same PAW files. A threshold shift is the vacuum step of a blank, which is the same stack with a layer of HfO₂, less this stack's. The learned potential is poor for open 4f shells, so it melted Y in place of Tb, and only the DFT relaxation tells the two apart. There Tb is trivalent, with its 4f electrons held in the core, so their levels are left out of the gap.", "check_against_measurements": "This method missed its check: for six elements, differences between mean shifts were 0.32 V off, where 0.25 was allowed and predicting no change gives 0.44. That supports a large change's direction, and not its size. The other quantities are unchecked. No measured shift was compared for Tb. Measured with Ti alone, in other stacks: about +0.25 V for 1 nm of its oxide (Maeng et al., Applied Physics Letters 96, 082905, 2010).", "limits": "There is no silicon channel, gate metal or fixed charge, and the layer was put at the interface by hand. The potentials have no explicit long-range electrostatics. PET-MAD's energies favour large dipoles more than r²SCAN's do, so it probably exaggerates differences between layers. The slab's free faces can set its gap. The melt's height is fixed by an assumed volume for each oxide, which the added thickness mostly repeats.", "note": "This is one small glass. Its step scatters from glass to glass by 0.6 to 1.2 V, depending on the layer, so only the mean of many is a prediction. A state's shares are as our DFT code divides it among the atoms, and another division would give other shares.", "caution": "Some of these results are doubtful; see the notes after them.", "zero_of_the_shifts": "The blank only adds HfO₂ to HfO₂, which should shift nothing, yet its vacuum step lies 0.26 ± 0.05 V from that of the stack with no layer, for an unknown cause. So the zero of these shifts is unsure by about that much, and those from the blank were mostly more negative than the measured ones. This layer's mean shift is negative from the blank and positive from the stack with no layer, so the calculation doesn't show which way it moves a threshold.", "threshold_shift_of_all_cells_V": {"mean": -0.234, "standard_error": 0.068, "cells": 128, "mean_from_the_stack_with_no_layer": 0.031}, "r2SCAN": {"vacuum_step_hafnia_less_silica_eV": -1.115, "slab_gap_eV": 3.632, "highest_filled_state_shares": {"Si": 0.0, "O": 0.95, "Hf": 0.04, "Ti": 0.0, "Tb": 0.0}, "lowest_empty_state_shares": {"Si": 0.01, "O": 0.22, "Hf": 0.02, "Ti": 0.72, "Tb": 0.04}, "threshold_shift_V": -0.358, "largest_force_left_eV_per_angstrom": 0.14, "dopants": {"Tb": {"effective_coordination_number": 4.77, "oxygen_bond_angstrom": 2.255, "share_of_its_oxygens_on_Si": 0.56, "share_of_its_oxygens_on_Hf": 0.28}, "Ti": {"effective_coordination_number": 4.54, "oxygen_bond_angstrom": 1.887, "share_of_its_oxygens_on_Si": 0.22, "share_of_its_oxygens_on_Hf": 0.56}}, "Si_O_Si_bridges": 43, "oxygens_on_one_Si": 10, "O_O_bonds": 0}, "structure_from_the_learned_potentials": {"cell_angstrom": [10.5, 10.5, 29.0], "elements": "Si Si O O O O O Si O O Si O O O Si O O O Si O O Si Si O O O O Si O O O O Si O Si O Si O Si O O O O O Si O Si Si Si O O Si Si O O O O O O Si O O O O O Si O Si Si O Si O O O O Hf O Hf Hf Hf O O O O O O Hf Hf Hf O O O Hf Hf Hf O O O O O Hf O O O O Hf Hf O O Hf O Hf O O O Hf Hf O O O Hf Hf O O Hf O Hf Hf O Hf O Hf O O O O O O O O O O O O Ti O O O Tb O O O O O O O Tb Tb O Ti O Ti Ti O O Tb", "tags": "0001110101000000110010010001101100011110110111111000000001011011000101102221221221121121121221121121222211112222121212121211112221221111111122221111111111111111111111", "positions_angstrom": [[7.484, 8.54, 6.32], [7.099, 0.85, 6.308], [1.597, 6.34, 5.977], [5.845, 0.914, 12.032], [5.222, 3.498, 11.97], [8.45, 0.13, 11.54], [4.735, 9.194, 8.986], [3.352, 8.294, 11.932], [6.748, 2.186, 5.442], [3.827, 9.4, 13.021], [2.865, 2.581, 6.445], [6.34, 3.605, 7.552], [8.898, 7.745, 6.366], [1.711, 3.65, 6.008], [1.023, 4.974, 6.619], [5.766, 0.5, 7.208], [3.551, 1.868, 13.135], [7.227, 5.055, 12.372], [5.43, 6.338, 6.083], [4.28, 2.982, 5.805], [7.464, 2.594, 10.953], [6.027, 9.98, 8.458], [9.657, 0.68, 8.138], [10.054, 3.188, 11.738], [5.428, 6.012, 7.698], [2.886, 7.628, 7.934], [1.308, 4.886, 8.221], [4.585, 1.942, 11.914], [1.27, 6.376, 10.474], [9.919, 5.189, 6.427], [6.695, 0.36, 9.636], [10.398, 5.906, 12.571], [6.574, 5.019, 8.335], [10.076, 2.051, 8.933], [5.82, 3.424, 6.011], [1.54, 2.848, 10.219], [7.149, 0.986, 11.051], [5.46, 0.254, 14.847], [0.619, 7.134, 11.785], [6.456, 7.503, 5.654], [3.91, 1.809, 10.443], [9.905, 4.598, 9.735], [7.07, 8.876, 7.868], [2.03, 7.474, 12.572], [6.682, 3.99, 11.314], [6.461, 4.811, 9.922], [0.06, 4.232, 12.919], [4.611, 9.398, 14.493], [8.996, 9.291, 10.693], [3.097, 2.569, 8.044], [2.08, 8.963, 5.848], [1.762, 10.338, 6.679], [2.645, 7.499, 6.33], [8.332, 1.097, 7.328], [2.472, 10.2, 8.122], [7.482, 9.965, 5.508], [10.321, 6.966, 8.378], [2.798, 8.795, 10.468], [4.007, 6.961, 5.64], [0.443, 5.739, 9.247], [4.499, 7.131, 11.825], [2.395, 1.121, 5.924], [9.487, 9.962, 9.263], [3.537, 4.407, 10.07], [0.201, 0.15, 7.008], [9.241, 6.435, 7.257], [7.943, 5.784, 7.948], [10.458, 3.092, 10.149], [3.154, 8.936, 8.856], [7.808, 8.216, 10.791], [3.04, 2.956, 9.618], [5.884, 4.93, 5.356], [5.595, 4.174, 21.628], [5.597, 7.675, 21.621], [8.122, 0.681, 21.822], [0.276, 7.754, 19.557], [8.119, 7.679, 21.819], [4.338, 0.674, 23.205], [5.203, 0.597, 19.376], [9.588, 4.177, 23.217], [2.868, 7.671, 21.812], [6.76, 5.931, 19.998], [4.262, 6.029, 19.532], [0.348, 0.687, 21.624], [4.045, 4.142, 17.77], [1.477, 4.224, 18.019], [4.34, 4.172, 23.211], [8.033, 2.364, 18.294], [2.443, 9.445, 17.29], [5.628, 2.426, 23.585], [4.846, 2.954, 15.468], [0.344, 4.174, 21.634], [9.588, 7.678, 23.206], [8.094, 5.904, 18.342], [0.092, 4.12, 19.513], [3.189, 2.42, 23.64], [1.461, 9.425, 19.981], [9.542, 5.901, 19.712], [0.38, 9.429, 23.568], [6.622, 0.596, 17.947], [1.756, 9.425, 22.101], [0.346, 7.673, 21.624], [2.872, 0.677, 21.815], [3.189, 9.422, 23.626], [1.522, 5.94, 20.001], [0.173, 0.634, 19.516], [5.374, 4.145, 19.469], [9.719, 3.993, 14.239], [8.438, 5.932, 23.639], [9.592, 0.678, 23.209], [5.599, 0.684, 21.626], [1.752, 2.424, 22.114], [3.763, 6.382, 16.617], [5.628, 9.425, 23.573], [8.002, 8.99, 16.217], [7.004, 5.927, 22.11], [2.692, 2.461, 18.078], [8.12, 4.178, 21.831], [4.223, 1.083, 17.441], [3.19, 5.927, 23.637], [5.442, 7.713, 19.519], [7.007, 9.429, 22.109], [4.181, 2.388, 19.607], [3.648, 9.174, 15.748], [8.077, 9.454, 18.294], [6.722, 2.436, 19.893], [4.337, 7.672, 23.2], [1.752, 5.922, 22.113], [8.441, 9.428, 23.637], [2.713, 5.818, 18.266], [0.378, 5.929, 23.585], [7.004, 2.428, 22.116], [4.237, 9.281, 18.985], [1.633, 0.689, 18.031], [8.475, 6.197, 16.322], [9.458, 9.439, 19.82], [6.695, 9.425, 19.939], [6.7, 7.576, 17.941], [9.193, 0.659, 17.995], [0.916, 9.328, 16.118], [8.44, 2.427, 23.644], [5.628, 5.926, 23.577], [0.38, 2.424, 23.588], [2.868, 4.173, 21.828], [7.058, 7.508, 15.54], [1.728, 7.613, 18.007], [5.705, 8.178, 14.333], [9.491, 2.406, 19.773], [9.912, 7.958, 15.822], [6.21, 5.661, 15.384], [1.509, 2.45, 19.907], [10.277, 8.476, 11.441], [7.364, 2.309, 16.25], [6.71, 4.299, 17.987], [1.679, 3.995, 13.102], [2.275, 2.624, 15.945], [3.353, 5.186, 12.012], [8.028, 4.244, 15.428], [9.419, 7.79, 18.003], [4.637, 4.977, 15.942], [9.172, 4.066, 17.852], [5.656, 1.459, 16.18], [2.988, 3.081, 14.441], [8.178, 7.437, 14.142], [3.704, 4.837, 14.318], [6.807, 7.203, 12.379]]}, "structure_after_r2SCAN": {"cell_angstrom": [10.5, 10.5, 29.0], "elements": "Si Si O O O O O Si O O Si O O O Si O O O Si O O Si Si O O O O Si O O O O Si O Si O Si O Si O O O O O Si O Si Si Si O O Si Si O O O O O O Si O O O O O Si O Si Si O Si O O O O Hf O Hf Hf Hf O O O O O O Hf Hf Hf O O O Hf Hf Hf O O O O O Hf O O O O Hf Hf O O Hf O Hf O O O Hf Hf O O O Hf Hf O O Hf O Hf Hf O Hf O Hf O O O O O O O O O O O O Ti O O O Tb O O O O O O O Tb Tb O Ti O Ti Ti O O Tb", "tags": "0001110101000000110010010001101100011110110111111000000001011011000101102221221221121121121221121121222211112222121212121211112221221111111122221111111111111111111111", "positions_angstrom": [[7.484, 8.54, 6.32], [7.099, 0.85, 6.308], [1.597, 6.34, 5.977], [5.833, 0.929, 11.968], [5.242, 3.503, 11.893], [8.432, 0.101, 11.518], [4.735, 9.194, 8.986], [3.242, 8.368, 11.853], [6.748, 2.186, 5.442], [3.675, 9.571, 12.819], [2.865, 2.581, 6.445], [6.34, 3.605, 7.552], [8.898, 7.745, 6.366], [1.711, 3.65, 6.008], [1.023, 4.974, 6.619], [5.766, 0.5, 7.208], [3.486, 1.928, 12.981], [7.323, 4.917, 12.399], [5.43, 6.338, 6.083], [4.28, 2.982, 5.805], [7.485, 2.569, 10.872], [6.027, 9.98, 8.458], [9.657, 0.68, 8.138], [10.022, 3.173, 11.703], [5.428, 6.012, 7.698], [2.886, 7.628, 7.934], [1.308, 4.886, 8.221], [4.58, 1.96, 11.826], [1.283, 6.351, 10.465], [9.919, 5.189, 6.427], [6.709, 0.352, 9.61], [10.322, 5.932, 12.497], [6.574, 5.019, 8.335], [10.076, 2.051, 8.933], [5.82, 3.424, 6.011], [1.556, 2.922, 10.205], [7.152, 0.971, 11.023], [5.37, 0.432, 14.521], [0.57, 7.147, 11.734], [6.456, 7.503, 5.654], [3.925, 1.813, 10.356], [9.891, 4.6, 9.718], [7.07, 8.876, 7.868], [1.954, 7.534, 12.535], [6.716, 3.946, 11.278], [6.511, 4.869, 9.943], [0.035, 4.257, 12.844], [4.535, 9.568, 14.229], [8.957, 9.282, 10.639], [3.097, 2.569, 8.044], [2.08, 8.963, 5.848], [1.762, 10.338, 6.679], [2.645, 7.499, 6.33], [8.332, 1.097, 7.328], [2.472, 10.2, 8.122], [7.482, 9.965, 5.508], [10.321, 6.966, 8.378], [2.671, 8.827, 10.402], [4.007, 6.961, 5.64], [0.435, 5.731, 9.237], [4.395, 7.227, 11.695], [2.395, 1.121, 5.924], [9.482, 9.963, 9.234], [3.606, 4.427, 9.956], [0.201, 0.15, 7.008], [9.241, 6.435, 7.257], [7.943, 5.784, 7.948], [10.464, 3.096, 10.131], [3.154, 8.936, 8.856], [7.77, 8.211, 10.636], [3.054, 2.981, 9.589], [5.884, 4.93, 5.356], [5.463, 4.302, 21.094], [5.465, 7.803, 21.088], [7.991, 0.809, 21.289], [0.1, 7.83, 19.041], [7.988, 7.807, 21.286], [4.206, 0.802, 22.672], [5.083, 0.753, 18.892], [9.456, 4.305, 22.684], [2.736, 7.799, 21.279], [6.613, 6.045, 19.448], [4.082, 6.172, 19.113], [0.216, 0.815, 21.09], [3.802, 4.28, 17.364], [1.266, 4.356, 17.535], [4.208, 4.3, 22.677], [7.986, 2.388, 17.768], [2.248, 9.519, 16.906], [5.496, 2.554, 23.052], [4.831, 3.185, 15.11], [0.212, 4.302, 21.101], [9.457, 7.806, 22.672], [7.934, 6.059, 17.817], [-0.104, 4.251, 19.02], [3.057, 2.548, 23.106], [1.353, 9.492, 19.382], [9.38, 6.037, 19.242], [0.248, 9.557, 23.035], [6.544, 0.705, 17.466], [1.625, 9.553, 21.567], [0.214, 7.801, 21.09], [2.74, 0.805, 21.281], [3.058, 9.55, 23.093], [1.374, 6.075, 19.494], [0.064, 0.732, 19.001], [5.219, 4.324, 18.929], [9.75, 4.038, 14.188], [8.307, 6.06, 23.105], [9.46, 0.806, 22.675], [5.467, 0.812, 21.092], [1.621, 2.552, 21.58], [3.875, 6.639, 16.398], [5.496, 9.553, 23.039], [7.998, 9.175, 15.75], [6.873, 6.055, 21.577], [2.546, 2.602, 17.681], [7.988, 4.306, 21.298], [4.177, 1.32, 17.042], [3.058, 6.055, 23.103], [5.271, 7.848, 18.974], [6.875, 9.557, 21.576], [4.052, 2.536, 19.202], [3.612, 9.31, 15.498], [7.958, 9.556, 17.802], [6.605, 2.66, 19.27], [4.205, 7.8, 22.667], [1.62, 6.05, 21.58], [8.309, 9.556, 23.104], [2.547, 5.934, 17.807], [0.247, 6.057, 23.051], [6.872, 2.556, 21.582], [4.098, 9.44, 18.516], [1.544, 0.813, 17.576], [8.304, 6.31, 15.811], [9.333, 9.543, 19.32], [6.557, 9.527, 19.426], [6.556, 7.771, 17.383], [9.128, 0.731, 17.475], [0.814, 9.495, 15.638], [8.309, 2.555, 23.111], [5.496, 6.054, 23.044], [0.248, 2.552, 23.054], [2.737, 4.301, 21.294], [6.997, 7.716, 15.149], [1.464, 7.635, 17.408], [5.658, 8.414, 13.977], [9.383, 2.478, 19.271], [9.87, 8.025, 15.342], [6.06, 5.966, 14.698], [1.362, 2.584, 19.425], [10.236, 8.472, 11.364], [7.289, 2.483, 15.808], [6.28, 4.765, 17.204], [1.655, 4.084, 12.916], [2.165, 2.664, 15.609], [3.27, 5.289, 11.861], [7.757, 4.401, 14.791], [9.229, 7.857, 17.523], [4.698, 5.227, 15.669], [8.872, 4.219, 17.486], [5.58, 1.648, 15.81], [2.985, 3.221, 14.223], [8.138, 7.644, 13.719], [3.577, 5.039, 14.159], [6.706, 7.149, 12.163]]}, "notes_on_the_results": {"known_limit": "Where our DFT code holds a lanthanide's 4f shell in the core, it uses pslibrary's PAW files with an added f projector. That projector was set by agreement with VASP, so a repeat in VASP isn't wholly independent. "}, "run_times": ["melt and quench of 2 cells with the learned potential PET-MAD, 64 runs (166 atoms): 2,041 to 7,983 s each on 4 vCPUs (AMD EPYC, Intel Xeon).", "r²SCAN relaxation in our DFT code, 128 runs (166 atoms): 125 to 1,268 s each on 16 vCPUs (AMD EPYC, Intel Xeon).", "HSE06 single point in our DFT code, 4 runs (166 atoms): 578 to 921 s each on 16 vCPUs (AMD EPYC, Intel Xeon)."]}